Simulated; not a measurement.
{"material": "amorphous Dy₂Zr₂O₇ on monolayer MoS₂", "family": "amorphous insulators on monolayer channels", "design": {"channel": "MoS2", "host": "Zr", "guest": "Dy", "share": 0.5, "nitrogen": 0}, "what": "one periodic stack of amorphous Dy₂Zr₂O₇ and monolayer MoS₂, with two interfaces", "formula": "Dy20Mo12Zr20H8O74S24", "method": "A stack is periodic, with one perfect trigonal prismatic sheet of 12 formula units between the two faces of a film of the insulator. The film was melted and quenched alone by the learned potential PET-MAD, with every mass set to 25 u, and four hydrogens on each face, which extra anions balance (two H₂O in an oxide). Restraints kept it within 21 Å, the anions apart, and each hydrogen on an anion near its face. That potential, with D3's dispersion, laid the sheet on the film and set the stack's height. Then r²SCAN+rVV10 relaxed its atoms for up to about eight steps at Γ, and r²SCAN at one other k-point lined up the sheet and the film's middle by the potentials at their atoms. The insulator's edges are medians over 6 cells of the glass alone, which PET-MAD quenched and r²SCAN relaxed. They are from PBE0 with 1/ε∞ of exact exchange, in one snapshot of PET-MAD's zero-point and 300 K vibrations. The sheet is cut from the 2H crystal, as r²SCAN+rVV10 relaxes that. Its edges are the free sheet's in HSE06, each moved as spin–orbit coupling moves r²SCAN's. The code is our DFT code, but for the crystal, the spin–orbit shifts and the glass's ε∞, which are VASP's.", "check_against_measurements": {"summary": "This method failed its check, against 20 barriers for holes by photoemission on MoS₂ and WS₂ of one or more layers. A change of insulator was 1.31 eV off (root mean square), where 0.5 was allowed and predicting no change gives 1.28. The values were 1.0 eV off, and the worst, one each of TiO₂ and ZnO, 2.5 eV. Three changes of channel on silica were 0.95 eV off, against 0.57. Six conduction edges by internal photoemission were from 0.4 eV too low to 1.4 eV too high. These figures are from before hydrogen was tethered to the anions in the melt. The channel's gap, which the barrier for electrons subtracts, is unchecked, as are the density, the permittivity and the bonds.", "properties": {}}, "known_limit": "Where our DFT code holds a lanthanide's 4f shell in the core, it uses pslibrary's PAW files with an added f projector. That projector was set by agreement with VASP, so a repeat in VASP isn't wholly independent.", "caveats": ["The barriers rest on the dipoles of the film's faces, which the potential and the assumed amount of hydrogen set, and the standard errors leave that out. The potential feels no long-range field, and nothing keeps a film unpolarised. So a stack's barriers are for the film's middle, between faces whose own can differ by 2 eV. An insulator that is grown on a sheet may meet it quite differently, and its screening of the sheet's gap isn't included.", "A stack has a gap if r²SCAN gives it over 0.3 eV at its one k-point. The others are averaged in, and the mean is unsound if they are the majority.", "The learned potential treated Dy as Y. DFT has Dy with its 4f shell in the core, so the edges leave out any 4f levels.", "By our own rule, a cell is partly crystallised if its cations' strongest Bragg peak is over half a perfect crystal's. Glassy ones have 0.15 to 0.4 of it, and some lie between.", "The hybrid's gaps of these glasses can miss those of real films by about 2 eV either way. Silica's is 9.9 eV against a measured 8.9 (Afanas'ev and Stesmans, 2000).", "The quick quench leaves defects in some films, such as molecules of water, or silicon with under four anions."], "against_photoemission": "This very pair wasn't compared. In the check's ZrO₂ on monolayer MoS₂, the barrier for holes is 1.51 eV below one group's measured value. In the check's ZrO₂ on multilayer MoS₂, the barrier for holes is 0.23 eV above one group's measured value. Those two groups' measurements conflict by about 1.7 eV, once the calculated change with thickness is allowed for. This design may miss by another amount.", "this_stack": {"electron_barrier_ev": 3.174, "hole_barrier_ev": 0.514, "r2scan_gap_at_one_k_point_ev": 1.691}, "mean_of_all_stacks": {"electron_barrier_ev": 2.941, "hole_barrier_ev": 0.747, "percent_with_a_gap": 100.0}, "partly_crystallised": false, "strongest_bragg_peak_of_the_cations": 0.368, "closest_pair_across_without_hydrogen": {"atoms": "S–O", "angstrom": 2.83}, "hydrogens_on_no_anion": 0, "oxygens_with_two_or_more_hydrogens": 0, "quench_ps": 14.7, "structure_from_learned_potential": {"lattice_angstrom": [[11.0, 0.0, 0.0], [-5.5, 9.526, 0.0], [0.0, 0.0, 23.484]], "sites_fractional": [["Mo", 0.1535, 0.6522, 0.0607], ["S", 0.8196, 0.3157, 0.9948], ["S", 0.8193, 0.3166, 0.126], ["Mo", 0.3202, 0.9835, 0.0612], ["S", 0.9866, 0.652, 0.9943], ["S", 0.9851, 0.6494, 0.1267], ["Mo", 0.1531, 0.1504, 0.0612], ["S", 0.8195, 0.8183, 0.9966], ["S", 0.8208, 0.8178, 0.1291], ["Mo", 0.3198, 0.4837, 0.0623], ["S", 0.9854, 0.149, 0.9954], ["S", 0.989, 0.1535, 0.128], ["Mo", 0.4861, 0.8165, 0.0633], ["S", 0.1537, 0.484, 0.9957], ["S", 0.1511, 0.4856, 0.1266], ["Mo", 0.4858, 0.3164, 0.0615], ["S", 0.1524, 0.9824, 0.995], ["S", 0.154, 0.9838, 0.1268], ["Mo", 0.6535, 0.651, 0.0625], ["S", 0.3203, 0.3181, 0.9954], ["S", 0.3199, 0.3166, 0.1282], ["Mo", 0.821, 0.9844, 0.0632], ["S", 0.4869, 0.6512, 0.9966], ["S", 0.4855, 0.6488, 0.1294], ["Mo", 0.6517, 0.1487, 0.0616], ["S", 0.3228, 0.8179, 0.9953], ["S", 0.3191, 0.8177, 0.128], ["Mo", 0.8197, 0.4836, 0.0602], ["S", 0.4855, 0.1501, 0.9953], ["S", 0.4858, 0.1507, 0.1277], ["Mo", 0.9859, 0.8173, 0.0615], ["S", 0.6517, 0.4845, 0.9948], ["S", 0.6542, 0.4825, 0.1274], ["Mo", 0.9863, 0.3164, 0.061], ["S", 0.6533, 0.9798, 0.9977], ["S", 0.6532, 0.9847, 0.1292], ["O", 0.0831, 0.9807, 0.6524], ["Zr", 0.0521, 0.3354, 0.6948], ["O", 0.8457, 0.6995, 0.7011], ["Zr", 0.6698, 0.3748, 0.4278], ["O", 0.0044, 0.2501, 0.3675], ["Zr", 0.4546, 0.3143, 0.6316], ["Zr", 0.9752, 0.0115, 0.7234], ["O", 0.3546, 0.013, 0.351], ["O", 0.6179, 0.2752, 0.6224], ["O", 0.535, 0.4308, 0.7079], ["Dy", 0.178, 0.3718, 0.5602], ["O", 0.463, 0.2996, 0.4145], ["O", 0.8874, 0.1396, 0.2612], ["O", 0.2058, 0.1122, 0.8613], ["O", 0.1401, 0.7752, 0.2514], ["O", 0.3999, 0.4104, 0.8403], ["O", 0.9262, 0.9159, 0.8084], ["Zr", 0.8366, 0.3816, 0.5967], ["Zr", 0.1785, 0.0699, 0.5571], ["O", 0.6364, 0.1047, 0.7554], ["Zr", 0.4933, 0.8305, 0.3473], ["O", 0.8545, 0.7265, 0.4871], ["O", 0.3869, 0.1725, 0.7003], ["Dy", 0.9568, 0.587, 0.7395], ["O", 0.2995, 0.6001, 0.5643], ["O", 0.661, 0.4282, 0.5086], ["Dy", 0.2735, 0.6467, 0.6498], ["Zr", 0.2733, 0.9587, 0.6792], ["Zr", 0.0482, 0.7343, 0.4843], ["Zr", 0.3419, 0.0004, 0.4381], ["Dy", 0.4417, 0.5671, 0.2702], ["O", 0.2093, 0.0672, 0.474], ["O", 0.8783, 0.7455, 0.2706], ["Zr", 0.5663, 0.9242, 0.7077], ["O", 0.3332, 0.3976, 0.3337], ["Dy", 0.7477, 0.5133, 0.2942], ["O", 0.5, 0.2255, 0.8105], ["O", 0.0511, 0.0242, 0.2499], ["O", 0.5352, 0.8554, 0.8087], ["O", 0.3675, 0.8957, 0.741], ["O", 0.3066, 0.9155, 0.8529], ["O", 0.7014, 0.7014, 0.8799], ["O", 0.0788, 0.8532, 0.5568], ["O", 0.5904, 0.9303, 0.5383], ["Dy", 0.6945, 0.0786, 0.4616], ["Zr", 0.1126, 0.906, 0.8317], ["Dy", 0.4066, 0.7421, 0.4963], ["Dy", 0.8141, 0.2391, 0.3247], ["O", 0.6555, 0.1171, 0.8836], ["O", 0.2702, 0.8373, 0.4937], ["O", 0.1793, 0.1215, 0.3489], ["O", 0.2332, 0.4058, 0.6586], ["Dy", 0.3934, 0.4739, 0.4199], ["O", 0.1639, 0.9883, 0.7557], ["O", 0.0283, 0.4099, 0.6098], ["O", 0.2984, 0.6091, 0.4217], ["Dy", 0.0982, 0.9022, 0.3239], ["O", 0.8534, 0.5742, 0.5885], ["O", 0.1131, 0.7437, 0.6673], ["Zr", 0.5374, 0.0638, 0.5797], ["Dy", 0.0511, 0.1166, 0.4283], ["Zr", 0.5085, 0.0473, 0.826], ["O", 0.5153, 0.118, 0.4909], ["O", 0.14, 0.5405, 0.7342], ["O", 0.4896, 0.9106, 0.4231], ["O", 0.3152, 0.2839, 0.5707], ["O", 0.6211, 0.6393, 0.7758], ["Dy", 0.7504, 0.7701, 0.4178], ["Dy", 0.6273, 0.4983, 0.841], ["Zr", 0.131, 0.5805, 0.272], ["O", 0.1981, 0.4501, 0.2482], ["O", 0.7678, 0.4646, 0.7878], ["O", 0.6491, 0.3003, 0.3336], ["Dy", 0.278, 0.7133, 0.808], ["O", 0.0691, 0.7111, 0.8135], ["O", 0.1054, 0.8275, 0.4085], ["O", 0.3526, 0.0785, 0.6003], ["O", 0.7724, 0.2025, 0.5492], ["O", 0.563, 0.6397, 0.4831], ["O", 0.6672, 0.0475, 0.6415], ["O", 0.2863, 0.5687, 0.8643], ["O", 0.0947, 0.2095, 0.7529], ["Dy", 0.1151, 0.2423, 0.2916], ["O", 0.859, 0.3812, 0.6869], ["O", 0.7355, 0.5581, 0.3861], ["O", 0.7979, 0.2871, 0.4203], ["O", 0.6871, 0.0016, 0.3372], ["O", 0.9391, 0.1294, 0.664], ["Zr", 0.8099, 0.9359, 0.2814], ["Dy", 0.8135, 0.0154, 0.5847], ["O", 0.0033, 0.5392, 0.4883], ["O", 0.0316, 0.125, 0.549], ["Zr", 0.9534, 0.7661, 0.626], ["O", 0.7477, 0.8947, 0.7252], ["O", 0.5613, 0.5275, 0.6104], ["Dy", 0.3109, 0.238, 0.779], ["O", 0.7804, 0.7914, 0.6029], ["O", 0.8277, 0.9851, 0.4603], ["Dy", 0.6431, 0.2963, 0.7293], ["O", 0.4036, 0.8926, 0.6365], ["O", 0.543, 0.4392, 0.2645], ["O", 0.4856, 0.7114, 0.686], ["O", 0.9, 0.9163, 0.3541], ["O", 0.0268, 0.5191, 0.3413], ["O", 0.1784, 0.3398, 0.4637], ["O", 0.3374, 0.7086, 0.2933], ["O", 0.6218, 0.7909, 0.2582], ["Zr", 0.7039, 0.8176, 0.8173], ["Zr", 0.6327, 0.6462, 0.6881], ["Zr", 0.6856, 0.6059, 0.5396], ["O", 0.8919, 0.4368, 0.25], ["Dy", 0.4188, 0.2427, 0.3274], ["O", 0.5477, 0.6867, 0.3643], ["Dy", 0.0716, 0.4501, 0.4223], ["H", 0.8653, 0.3982, 0.212], ["H", 0.0556, 0.0089, 0.2098], ["H", 0.2202, 0.8319, 0.2276], ["H", 0.9226, 0.7514, 0.2344], ["H", 0.36, 0.4726, 0.8484], ["H", 0.6759, 0.1078, 0.9223], ["H", 0.2576, 0.1668, 0.8937], ["H", 0.2399, 0.5216, 0.8988]]}, "structure_after_r2scan": {"lattice_angstrom": [[11.0, 0.0, 0.0], [-5.5, 9.526, 0.0], [0.0, 0.0, 23.484]], "sites_fractional": [["Mo", 0.1252, 0.6195, 0.0579], ["S", 0.7919, 0.2858, 0.9927], ["S", 0.7915, 0.2861, 0.125], ["Mo", 0.2925, 0.9524, 0.0585], ["S", 0.9584, 0.6202, 0.9914], ["S", 0.9587, 0.6192, 0.1246], ["Mo", 0.125, 0.1191, 0.0584], ["S", 0.7917, 0.7869, 0.9933], ["S", 0.7924, 0.7859, 0.1265], ["Mo", 0.2918, 0.4526, 0.059], ["S", 0.9574, 0.1182, 0.9922], ["S", 0.9601, 0.1204, 0.1255], ["Mo", 0.458, 0.7844, 0.0596], ["S", 0.1249, 0.4516, 0.9921], ["S", 0.1239, 0.4532, 0.1245], ["Mo", 0.4584, 0.2855, 0.0587], ["S", 0.1248, 0.9515, 0.9918], ["S", 0.1255, 0.9525, 0.1247], ["Mo", 0.6255, 0.6197, 0.0594], ["S", 0.292, 0.2863, 0.9922], ["S", 0.2914, 0.2852, 0.1254], ["Mo", 0.7925, 0.9526, 0.0601], ["S", 0.4591, 0.6191, 0.9925], ["S", 0.4577, 0.6176, 0.1266], ["Mo", 0.6244, 0.119, 0.0592], ["S", 0.2935, 0.7859, 0.992], ["S", 0.291, 0.7851, 0.1253], ["Mo", 0.7921, 0.4529, 0.0582], ["S", 0.4588, 0.1189, 0.992], ["S", 0.4578, 0.1191, 0.1256], ["Mo", 0.9579, 0.7858, 0.0589], ["S", 0.6248, 0.4535, 0.9917], ["S", 0.626, 0.4521, 0.125], ["Mo", 0.9583, 0.2856, 0.0588], ["S", 0.6251, 0.9505, 0.9939], ["S", 0.6247, 0.9525, 0.1261], ["O", 0.105, 0.997, 0.6497], ["Zr", 0.0477, 0.3379, 0.6908], ["O", 0.8686, 0.7294, 0.7035], ["Zr", 0.6733, 0.3789, 0.4327], ["O", 0.0085, 0.254, 0.3733], ["Zr", 0.4746, 0.325, 0.6309], ["Zr", 0.9852, 0.019, 0.7216], ["O", 0.353, 0.0256, 0.351], ["O", 0.6384, 0.2874, 0.6209], ["O", 0.5607, 0.4449, 0.7069], ["Dy", 0.1924, 0.3823, 0.5618], ["O", 0.4721, 0.3213, 0.4161], ["O", 0.8928, 0.1503, 0.2653], ["O", 0.2144, 0.1223, 0.8602], ["O", 0.1306, 0.7757, 0.2563], ["O", 0.4059, 0.4204, 0.8375], ["O", 0.9379, 0.928, 0.8093], ["Zr", 0.8465, 0.3936, 0.5849], ["Zr", 0.1937, 0.0794, 0.5582], ["O", 0.6526, 0.1163, 0.7545], ["Zr", 0.5063, 0.8391, 0.3457], ["O", 0.8649, 0.7359, 0.4891], ["O", 0.402, 0.185, 0.6994], ["Dy", 0.9742, 0.6014, 0.7378], ["O", 0.2962, 0.6097, 0.5661], ["O", 0.6794, 0.4357, 0.5145], ["Dy", 0.2908, 0.6603, 0.6541], ["Zr", 0.2921, 0.9715, 0.6788], ["Zr", 0.0539, 0.7357, 0.487], ["Zr", 0.3456, 0.9982, 0.4379], ["Dy", 0.4461, 0.5767, 0.2738], ["O", 0.2207, 0.0718, 0.4741], ["O", 0.8682, 0.7639, 0.2738], ["Zr", 0.5866, 0.9412, 0.7048], ["O", 0.3384, 0.4087, 0.3347], ["Dy", 0.7583, 0.5276, 0.3001], ["O", 0.5125, 0.2389, 0.8083], ["O", 0.0596, 0.0387, 0.2541], ["O", 0.5501, 0.869, 0.8155], ["O", 0.3869, 0.9092, 0.7422], ["O", 0.3173, 0.9286, 0.8517], ["O", 0.71, 0.7044, 0.879], ["O", 0.0893, 0.8623, 0.556], ["O", 0.5945, 0.9362, 0.5346], ["Dy", 0.6958, 0.0785, 0.455], ["Zr", 0.1206, 0.9155, 0.8298], ["Dy", 0.4102, 0.7458, 0.498], ["Dy", 0.8263, 0.2582, 0.3282], ["O", 0.652, 0.1335, 0.8882], ["O", 0.2745, 0.8392, 0.4961], ["O", 0.1871, 0.1368, 0.354], ["O", 0.235, 0.4243, 0.658], ["Dy", 0.3975, 0.4829, 0.4223], ["O", 0.1754, 0.9984, 0.7539], ["O", 0.0119, 0.3756, 0.6025], ["O", 0.2935, 0.61, 0.425], ["Dy", 0.1079, 0.9182, 0.329], ["O", 0.8636, 0.5897, 0.5923], ["O", 0.13, 0.7586, 0.6672], ["Zr", 0.5528, 0.0742, 0.5767], ["Dy", 0.0583, 0.1233, 0.4356], ["Zr", 0.5163, 0.0575, 0.8236], ["O", 0.5233, 0.1291, 0.4845], ["O", 0.1554, 0.557, 0.7357], ["O", 0.4853, 0.9089, 0.4214], ["O", 0.3275, 0.293, 0.5737], ["O", 0.6318, 0.6516, 0.7745], ["Dy", 0.7564, 0.7768, 0.4224], ["Dy", 0.6342, 0.5036, 0.8354], ["Zr", 0.134, 0.587, 0.2768], ["O", 0.2044, 0.4623, 0.2497], ["O", 0.7843, 0.4773, 0.7857], ["O", 0.6557, 0.3123, 0.3364], ["Dy", 0.2875, 0.722, 0.8088], ["O", 0.0824, 0.7215, 0.8138], ["O", 0.1114, 0.8234, 0.4096], ["O", 0.3713, 0.09, 0.5986], ["O", 0.7699, 0.2059, 0.5417], ["O", 0.5698, 0.6429, 0.4857], ["O", 0.6846, 0.0585, 0.6374], ["O", 0.286, 0.575, 0.8696], ["O", 0.1009, 0.2167, 0.7506], ["Dy", 0.122, 0.2544, 0.2977], ["O", 0.882, 0.3985, 0.6855], ["O", 0.7499, 0.5673, 0.3914], ["O", 0.8051, 0.297, 0.422], ["O", 0.7054, 0.0191, 0.3495], ["O", 0.9498, 0.13, 0.6612], ["Zr", 0.8193, 0.9514, 0.2896], ["Dy", 0.8268, 0.0273, 0.5766], ["O", 0.995, 0.5331, 0.4976], ["O", 0.0484, 0.1343, 0.544], ["Zr", 0.9704, 0.7831, 0.6269], ["O", 0.7584, 0.9078, 0.7271], ["O", 0.5678, 0.5394, 0.6112], ["Dy", 0.3176, 0.246, 0.7768], ["O", 0.7922, 0.8027, 0.6029], ["O", 0.8317, 0.9884, 0.4683], ["Dy", 0.6658, 0.3101, 0.7268], ["O", 0.4217, 0.9061, 0.6372], ["O", 0.5563, 0.459, 0.2677], ["O", 0.5028, 0.7253, 0.6864], ["O", 0.9119, 0.9308, 0.3612], ["O", 0.0207, 0.5058, 0.3435], ["O", 0.1879, 0.3483, 0.4655], ["O", 0.3384, 0.7175, 0.2969], ["O", 0.6212, 0.8172, 0.2683], ["Zr", 0.7154, 0.8281, 0.8179], ["Zr", 0.6501, 0.6619, 0.6879], ["Zr", 0.6982, 0.6174, 0.5432], ["O", 0.8975, 0.4552, 0.2497], ["Dy", 0.4264, 0.257, 0.3302], ["O", 0.551, 0.6907, 0.3676], ["Dy", 0.0713, 0.45, 0.4283], ["H", 0.8694, 0.4197, 0.2114], ["H", 0.0562, 0.0193, 0.214], ["H", 0.2096, 0.8357, 0.2323], ["H", 0.9082, 0.7679, 0.2365], ["H", 0.3641, 0.4787, 0.8487], ["H", 0.6751, 0.0774, 0.9124], ["H", 0.2832, 0.1729, 0.8893], ["H", 0.2092, 0.4985, 0.8894]]}, "definitions": "The barrier for holes is the channel's valence edge less the insulator's, and that for electrons is the insulator's conduction edge less the channel's. By our own rule, the glass's valence edge passes over one filled level for every 20 anions, which in oxides usually puts it 0.2 to 0.7 eV under the highest, and with nitrogen can put it further. Its conduction edge passes over up to as many empty levels that are spread over fewer than ten atoms.", "run_times": ["r²SCAN and HSE06 on the channel in our DFT code, 2 runs (3 to 12 atoms): 8 to 30 s each on 16 vCPUs (AMD EPYC, Intel Xeon).", "melt, quench and vibrations of the glass with PET-MAD, 6 runs (99 atoms): 1,645 to 2,192 s each on 4 vCPUs (AMD EPYC).", "r²SCAN relaxation of the glass in our DFT code, 6 runs (99 atoms): 100 to 491 s each on 16 vCPUs (AMD EPYC, Intel Xeon).", "levels of the glass in our DFT code, once with HSE06 and twice with dielectric-dependent PBE0, 6 runs (99 atoms): 226 to 477 s each on 16 vCPUs (AMD EPYC, Intel Xeon).", "melt and quench of the film with PET-MAD, 16 runs (122 atoms): 630 to 2,782 s each on 4 vCPUs (AMD EPYC, Intel Xeon).", "relaxation of the sheet on the film with PET-MAD and D3, 16 runs (158 atoms): 476 to 1,164 s each on 4 vCPUs (AMD EPYC).", "r²SCAN+rVV10 relaxation of the stack in our DFT code, 16 runs (158 atoms): 69 to 206 s each on 16 vCPUs (AMD EPYC, Intel Xeon)."]}